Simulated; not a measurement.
{"material": "amorphous SiO₂/largely crystalline HfO₂ with an oxide layer of 50% V and 50% W", "family": "dipole layers between amorphous silica and largely crystalline hafnia", "design": {"dopant": "V", "codopant": "W", "share": 50}, "added_cations_1e14_per_cm2": {"V": 3.63, "W": 3.63}, "method": "Learned potentials made this structure. NEP89 quenched the two films, and PET-MAD relaxed them, and then, with every mass set to 25 u, melted the middle of the stack at 5000 K, held it at 3200 K for 4.5 ps, cooled it to 1400 K in 9 ps and then to 100 K, and relaxed it. r²SCAN at 500 eV (PAW, Γ point, dipole correction) then relaxed it for up to 12 steps, towards 0.12 eV/Å. Atoms tagged 0 stayed where the potentials put them, and those tagged 2 moved as one body. The undoped stacks' and crystalline oxides' values were calculated beforehand in the DFT code, with the same PAW files. A threshold shift is the vacuum step of a blank, which is the same stack with a layer of HfO₂, less this stack's. Each film's order is measured by the strongest Bragg peak of its outermost 12 cations, which is 1 in a perfect crystal. With only that many atoms, even a glass has a sizeable peak by chance. They are mostly atoms that are held during the melt, so either film can be less ordered nearer the layer. A cell counts only if a chain of bonds to oxygen joins the silica to the hafnia. By our own rule, a bond is within 1.25 times the sum of two covalent radii, or 3.1 Å for Ag, Cd, Hg, Tl, Pb, Bi and Po. This test wasn't applied to the blank's cells, or to those of the check against measurements.", "check_against_measurements": "This method missed its check: for six elements, differences between mean shifts were 0.32 V off, where 0.25 was allowed and predicting no change gives 0.44. That supports a large change's direction, and not its size. The other quantities are unchecked. No measured shift was compared for V. No measured shift was compared for W.", "limits": "There is no silicon channel, gate metal or fixed charge, and the layer was put at the interface by hand. The potentials have no explicit long-range electrostatics. PET-MAD's energies favour large dipoles more than r²SCAN's do, so it probably exaggerates differences between layers. The slab's free faces can set its gap. The melt's height is fixed by an assumed volume for each oxide, which the added thickness mostly repeats.", "zero_of_the_shifts": "The blank only adds HfO₂ to HfO₂, which should shift nothing, yet its vacuum step lies 0.26 ± 0.05 V from that of the stack with no layer, for an unknown cause. So the zero of these shifts is unsure by about that much, and those from the blank were mostly more negative than the measured ones. This layer's mean shift is negative from the blank and positive from the stack with no layer, so the calculation doesn't show which way it moves a threshold.", "threshold_shift_of_all_cells_V": {"mean": -0.227, "standard_error": 0.069, "cells": 107, "mean_from_the_stack_with_no_layer": 0.031}, "r2SCAN": {"vacuum_step_hafnia_less_silica_eV": -1.314, "slab_gap_eV": 2.085, "highest_filled_state_shares": {"Si": 0.0, "O": 0.96, "Hf": 0.04, "V": 0.0, "W": 0.0}, "lowest_empty_state_shares": {"Si": 0.0, "O": 0.28, "Hf": 0.0, "V": 0.69, "W": 0.03}, "threshold_shift_V": -0.778, "largest_force_left_eV_per_angstrom": 0.078, "dopants": {"V": {"effective_coordination_number": 3.74, "oxygen_bond_angstrom": 1.707, "share_of_its_oxygens_on_Si": 0.14, "share_of_its_oxygens_on_Hf": 0.21}, "W": {"effective_coordination_number": 4.63, "oxygen_bond_angstrom": 1.83, "share_of_its_oxygens_on_Si": 0.12, "share_of_its_oxygens_on_Hf": 0.35}}, "strongest_Bragg_peak_of_the_outermost": {"Hf": 1.0, "Si": 0.49}, "fewest_bonds_to_cut_to_part_the_films": 4, "Si_O_Si_bridges": 46, "oxygens_on_one_Si": 4, "O_O_bonds": 0}, "structure_from_the_learned_potentials": {"cell_angstrom": [10.5, 10.5, 30.0], "elements": "Si O Si Si Si O O O O Si O O Si O O O O O Si O O Si O O Si Si O Si O Si O O O O Si O O Si O Si O O O Si Si O Si Si Si O Si O O O Si O O O O O O O O Si O O O O O Si O O O Hf Hf Hf Hf Hf Hf O Hf O Hf O O O O O Hf Hf O O O O Hf O O O Hf O O O O O Hf O O O O Hf Hf Hf Hf O O O O O O O O Hf O Hf O O O Hf O O O O Hf O O O O Hf O Hf O O Hf O O V O O O O O O W O W O O O O O O V O O V V O O O O O W O W", "tags": "111101100011101111100011001001100010010001111001001111000110010000110111121221211111212122211222211112121211212212112211112112211122112222221222111111111111111111111111111111", "positions_angstrom": [[0.344, 0.317, 12.139], [10.256, 1.789, 11.79], [6.529, 7.604, 11.651], [2.23, 7.164, 9.358], [8.864, 7.868, 6.205], [1.419, 3.31, 9.996], [1.429, 5.899, 10.026], [5.533, 2.681, 6.542], [7.373, 4.471, 5.902], [2.384, 2.802, 8.758], [3.51, 9.606, 12.678], [9.226, 3.658, 10.149], [4.928, 4.918, 11.446], [10.433, 10.126, 8.433], [5.965, 8.908, 12.385], [8.77, 1.185, 9.64], [9.419, 7.902, 10.075], [3.278, 1.721, 9.501], [8.086, 7.394, 9.267], [9.747, 3.645, 5.253], [7.304, 3.575, 8.346], [9.928, 2.061, 5.633], [5.313, 4.903, 9.888], [1.61, 0.038, 11.149], [4.35, 5.27, 8.662], [6.373, 3.944, 7.052], [4.151, 9.979, 10.198], [0.784, 9.171, 7.421], [3.167, 4.187, 8.543], [9.404, 8.218, 11.678], [1.004, 4.377, 12.426], [6.188, 0.344, 5.523], [8.029, 0.079, 7.369], [1.421, 7.861, 8.106], [1.761, 4.6, 10.982], [2.064, 2.247, 7.294], [4.922, 0.519, 7.876], [6.093, 2.1, 11.697], [10.311, 8.581, 6.284], [8.949, 4.845, 6.035], [3.718, 6.763, 8.741], [2.438, 8.141, 10.626], [0.0, 7.062, 19.37], [8.557, 4.433, 8.908], [4.589, 0.816, 9.419], [1.906, 10.106, 6.738], [2.13, 1.106, 6.161], [9.004, 2.214, 10.868], [5.07, 1.144, 6.376], [5.334, 5.141, 7.393], [5.03, 9.983, 13.103], [8.048, 7.474, 12.214], [5.767, 1.616, 10.178], [8.005, 5.811, 9.487], [7.746, 10.481, 5.763], [3.649, 1.097, 5.577], [9.071, 6.394, 5.53], [3.308, 4.842, 11.504], [5.511, 3.564, 12.112], [9.815, 1.931, 7.262], [0.899, 1.515, 5.162], [5.446, 1.002, 12.692], [9.45, 4.824, 7.592], [9.256, 0.728, 8.201], [8.181, 7.773, 7.69], [7.981, 8.925, 5.323], [4.781, 7.186, 14.918], [7.696, 2.207, 11.813], [8.751, 1.072, 5.046], [2.907, 9.579, 11.17], [6.737, 7.916, 10.042], [5.195, 9.985, 14.724], [8.66, 0.781, 17.585], [7.003, 9.175, 24.525], [5.336, 5.698, 19.596], [8.753, 6.591, 23.426], [5.251, 1.339, 23.424], [3.523, 2.927, 20.725], [5.251, 6.588, 23.427], [7.043, 7.009, 19.479], [6.988, 3.156, 20.917], [1.743, 1.746, 21.273], [8.79, 0.373, 19.72], [5.046, 9.328, 20.762], [1.75, 10.47, 24.895], [6.849, 1.918, 19.078], [0.006, 5.182, 22.947], [1.67, 6.976, 21.349], [0.002, 9.178, 24.526], [1.751, 6.589, 23.431], [10.498, 10.432, 22.942], [2.041, 9.416, 20.478], [8.523, 1.626, 21.296], [3.5, 10.427, 22.94], [0.002, 3.926, 24.528], [7.003, 2.452, 23.136], [1.749, 2.776, 24.951], [5.403, 6.432, 17.601], [8.738, 5.667, 19.686], [3.038, 0.662, 15.166], [1.95, 4.22, 20.791], [8.753, 8.027, 24.953], [10.418, 9.787, 19.338], [5.251, 10.468, 24.896], [7.02, 8.337, 20.914], [0.003, 7.708, 23.136], [10.447, 4.54, 19.407], [4.797, 10.2, 17.611], [8.75, 10.468, 24.9], [3.45, 8.101, 21.004], [8.753, 1.34, 23.425], [3.502, 9.175, 24.524], [0.067, 8.397, 20.848], [1.752, 8.029, 24.954], [5.365, 1.639, 21.252], [1.298, 6.028, 14.568], [7.004, 10.425, 22.94], [3.501, 7.702, 23.138], [7.029, 4.518, 19.374], [8.787, 9.357, 21.155], [5.288, 6.892, 21.334], [5.344, 0.402, 19.607], [0.001, 2.46, 23.133], [1.528, 0.609, 19.257], [1.938, 5.29, 17.535], [7.003, 7.702, 23.137], [8.749, 5.218, 24.897], [1.58, 5.785, 19.502], [10.363, 1.796, 19.515], [9.881, 4.248, 14.955], [5.252, 2.776, 24.95], [3.498, 5.175, 22.944], [0.09, 3.183, 20.922], [1.801, 2.548, 17.995], [6.999, 5.176, 22.942], [3.501, 2.453, 23.136], [5.25, 5.217, 24.9], [3.5, 3.924, 24.527], [8.753, 2.776, 24.953], [1.749, 1.341, 23.422], [5.152, 4.139, 21.015], [5.252, 8.027, 24.951], [7.002, 3.924, 24.525], [1.752, 5.219, 24.907], [4.108, 2.22, 16.802], [8.714, 5.201, 15.95], [9.227, 6.677, 15.238], [8.181, 3.322, 16.806], [6.421, 1.373, 16.041], [9.596, 9.823, 11.777], [8.952, 9.079, 14.377], [5.617, 6.291, 12.011], [4.698, 0.649, 16.126], [3.524, 1.295, 19.467], [2.778, 3.726, 17.155], [0.762, 8.795, 15.532], [8.751, 4.128, 21.147], [4.229, 4.58, 15.937], [0.867, 0.148, 13.651], [8.858, 5.662, 17.516], [8.798, 6.905, 21.328], [7.518, 1.934, 17.336], [3.882, 4.076, 18.798], [0.15, 1.337, 15.867], [0.976, 4.512, 14.242], [10.097, 8.007, 14.452], [1.986, 3.576, 15.394], [7.024, 5.294, 15.344], [1.814, 10.411, 17.363], [0.024, 7.65, 12.736], [7.065, 9.816, 19.418], [1.287, 0.112, 15.58], [3.463, 6.779, 19.502], [5.377, 5.928, 15.908]]}, "structure_after_r2SCAN": {"cell_angstrom": [10.5, 10.5, 30.0], "elements": "Si O Si Si Si O O O O Si O O Si O O O O O Si O O Si O O Si Si O Si O Si O O O O Si O O Si O Si O O O Si Si O Si Si Si O Si O O O Si O O O O O O O O Si O O O O O Si O O O Hf Hf Hf Hf Hf Hf O Hf O Hf O O O O O Hf Hf O O O O Hf O O O Hf O O O O O Hf O O O O Hf Hf Hf Hf O O O O O O O O Hf O Hf O O O Hf O O O O Hf O O O O Hf O Hf O O Hf O O V O O O O O O W O W O O O O O O V O O V V O O O O O W O W", "tags": "111101100011101111100011001001100010010001111001001111000110010000110111121221211111212122211222211112121211212212112211112112211122112222221222111111111111111111111111111111", "positions_angstrom": [[0.288, 0.309, 12.054], [10.237, 1.805, 11.772], [6.478, 7.601, 11.612], [2.228, 7.16, 9.341], [8.864, 7.868, 6.205], [1.394, 3.301, 9.967], [1.41, 5.893, 9.968], [5.533, 2.681, 6.542], [7.373, 4.471, 5.902], [2.384, 2.802, 8.758], [3.452, 9.635, 12.63], [9.22, 3.673, 10.147], [4.893, 4.906, 11.434], [10.433, 10.126, 8.433], [5.902, 8.912, 12.319], [8.759, 1.2, 9.632], [9.389, 7.9, 10.056], [3.285, 1.741, 9.517], [8.06, 7.388, 9.252], [9.747, 3.645, 5.253], [7.304, 3.575, 8.346], [9.928, 2.061, 5.633], [5.302, 4.88, 9.887], [1.549, 0.017, 11.065], [4.35, 5.27, 8.662], [6.373, 3.944, 7.052], [4.104, 9.97, 10.155], [0.784, 9.171, 7.421], [3.167, 4.187, 8.543], [9.345, 8.245, 11.645], [0.91, 4.431, 12.331], [6.188, 0.344, 5.523], [8.029, 0.079, 7.369], [1.421, 7.861, 8.106], [1.732, 4.606, 10.927], [2.064, 2.247, 7.294], [4.922, 0.519, 7.876], [6.072, 2.1, 11.69], [10.311, 8.581, 6.284], [8.949, 4.845, 6.035], [3.718, 6.763, 8.741], [2.424, 8.114, 10.626], [-0.188, 7.203, 19.125], [8.552, 4.44, 8.902], [4.578, 0.814, 9.412], [1.906, 10.106, 6.738], [2.13, 1.106, 6.161], [8.98, 2.232, 10.856], [5.07, 1.144, 6.376], [5.334, 5.141, 7.393], [4.976, 9.98, 13.052], [7.994, 7.496, 12.185], [5.76, 1.599, 10.176], [7.988, 5.809, 9.486], [7.746, 10.481, 5.763], [3.649, 1.097, 5.577], [9.071, 6.394, 5.53], [3.271, 4.834, 11.48], [5.469, 3.554, 12.112], [9.815, 1.931, 7.262], [0.899, 1.515, 5.162], [5.414, 1.003, 12.678], [9.45, 4.824, 7.592], [9.256, 0.728, 8.201], [8.181, 7.773, 7.69], [7.981, 8.925, 5.323], [4.648, 7.262, 14.657], [7.674, 2.226, 11.805], [8.751, 1.072, 5.046], [2.859, 9.575, 11.125], [6.697, 7.905, 10.006], [5.128, 9.976, 14.672], [8.482, 0.836, 17.354], [6.818, 9.326, 24.284], [5.158, 5.83, 19.351], [8.568, 6.742, 23.185], [5.066, 1.49, 23.183], [3.356, 3.064, 20.519], [5.066, 6.739, 23.186], [6.86, 7.144, 19.237], [6.814, 3.299, 20.693], [1.556, 1.892, 21.04], [8.624, 0.496, 19.495], [4.853, 9.459, 20.537], [1.565, 10.621, 24.654], [6.693, 2.046, 18.825], [-0.179, 5.333, 22.706], [1.487, 7.1, 21.104], [-0.183, 9.328, 24.285], [1.566, 6.74, 23.19], [10.314, 10.582, 22.701], [1.859, 9.544, 20.287], [8.342, 1.768, 21.06], [3.315, 10.578, 22.699], [-0.183, 4.076, 24.287], [6.818, 2.603, 22.895], [1.564, 2.927, 24.71], [5.236, 6.55, 17.349], [8.551, 5.799, 19.458], [2.938, 0.697, 14.982], [1.789, 4.353, 20.522], [8.568, 8.177, 24.712], [10.261, 9.923, 19.114], [5.066, 10.618, 24.656], [6.842, 8.463, 20.679], [-0.182, 7.859, 22.895], [10.264, 4.678, 19.179], [4.681, 10.301, 17.451], [8.565, 10.619, 24.66], [3.273, 8.21, 20.76], [8.568, 1.491, 23.184], [3.317, 9.326, 24.283], [-0.11, 8.527, 20.613], [1.567, 8.18, 24.713], [5.21, 1.788, 21.028], [1.189, 6.064, 14.496], [6.819, 10.576, 22.699], [3.316, 7.852, 22.898], [6.847, 4.646, 19.146], [8.619, 9.49, 20.928], [5.104, 7.025, 21.09], [5.182, 0.535, 19.404], [-0.184, 2.61, 22.892], [1.365, 0.747, 19.085], [1.783, 5.382, 17.306], [6.818, 7.853, 22.896], [8.564, 5.368, 24.656], [1.386, 5.926, 19.248], [10.179, 1.928, 19.285], [9.734, 4.316, 14.784], [5.067, 2.926, 24.709], [3.313, 5.326, 22.703], [-0.092, 3.323, 20.678], [1.646, 2.676, 17.839], [6.814, 5.327, 22.701], [3.316, 2.603, 22.896], [5.065, 5.368, 24.659], [3.316, 4.075, 24.286], [8.568, 2.927, 24.712], [1.564, 1.492, 23.181], [4.972, 4.285, 20.788], [5.067, 8.178, 24.71], [6.817, 4.074, 24.284], [1.567, 5.37, 24.666], [3.952, 2.307, 16.624], [8.542, 5.258, 15.755], [9.098, 6.738, 15.067], [8.088, 3.414, 16.615], [6.259, 1.529, 15.819], [9.512, 9.856, 11.702], [8.84, 9.175, 14.307], [5.575, 6.286, 11.987], [4.564, 0.737, 15.96], [3.364, 1.421, 19.288], [2.644, 3.817, 16.974], [0.653, 8.827, 15.522], [8.575, 4.272, 20.918], [4.064, 4.678, 15.691], [0.798, 0.081, 13.559], [8.658, 5.755, 17.311], [8.609, 7.045, 21.09], [7.378, 2.029, 17.106], [3.77, 4.195, 18.543], [0.033, 1.37, 15.72], [0.849, 4.564, 14.128], [9.99, 8.104, 14.403], [1.854, 3.586, 15.217], [6.87, 5.342, 15.116], [1.764, 10.5, 17.229], [-0.03, 7.717, 12.707], [6.893, 9.947, 19.228], [1.183, 0.153, 15.471], [3.281, 6.898, 19.253], [5.223, 6.013, 15.668]]}, "notes_on_the_results": {"note": "This is one small cell. Its step scatters from cell to cell by 0.6 to 1.2 V, depending on the layer, so only the mean of many is a prediction. A state's shares are as the DFT code divides it among the atoms, and another division would give other shares. In 26 of the 107 cells in the mean, cutting 3 bonds or fewer would part the two films. The other 81 have a mean shift of −0.27 ± 0.08 V."}, "run_times": ["melt and quench of 2 cells with the learned potential PET-MAD, 64 runs (174 atoms): 2,150 to 5,982 s each on 4 vCPUs (AMD EPYC, Intel Xeon).", "r²SCAN relaxation, 128 runs (174 atoms): 134 to 1,128 s each on 16 vCPUs (AMD EPYC, Intel Xeon).", "HSE06 single point (174 atoms): 727 s on 16 vCPUs (AMD EPYC)."]}